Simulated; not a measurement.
{"material": "amorphous Y₂O₃ on In₂AsP", "family": "amorphous insulators on silicon, germanium and other cubic channels", "design": {"channel": "In2AsP", "host": "Y", "guest": null, "share": 0.1, "nitrogen": 0}, "what": "one periodic stack of partly crystallised Y₂O₃ and In₂AsP(001), with two interfaces", "formula": "In48Y56As20O96P20", "method": "A stack is periodic, with two abrupt interfaces on In₂AsP(001), and has no native oxide, interlayer, hydrogen or fixed charge. Both of the channel's faces end in In. The insulator has just enough extra anions to take the electrons of the faces' cut bonds. The channel is an unstrained, ordered cell of eight atoms, and not a random alloy. The insulator was melted and quenched between the faces by the learned potential PET-MAD, with every mass set to 25 u, under restraints that keep the channel whole, its back bonds free of anions, the anions apart and the film unpolarised. Then r²SCAN relaxed it for up to about eight steps at one k-point, with the channel's inner planes held, and lined up the two sides by the potentials at their atoms. The insulator's edges are medians over 6 cells of the glass alone, which PET-MAD quenched and r²SCAN relaxed. They are from PBE0 with 1/ε∞ of exact exchange, in one snapshot of PET-MAD's zero-point and 300 K vibrations. The channel's edges are HSE06's at r²SCAN's lattice, with the valence edge raised as spin–orbit coupling raises r²SCAN's. The code is our DFT code, but for the channel's lattice and spin–orbit shift and the glass's ε∞, which are VASP's.", "check_against_measurements": {"summary": "This method failed its check, against internal photoemission from one group on 12 channels and photoemission from seven groups on silicon. Between channels, a change in the insulator's conduction edge over the channel's valence edge was 0.68 eV off (root mean square), where 0.5 was allowed and predicting no change gives 0.70. A change of insulator was 0.69 eV off for electrons, against 0.64, and 0.87 for holes, against 0.92. Without silica, both were about twice as far off as predicting no change. Against internal photoemission, the conduction edges of insulators other than silica lay 0.5 eV too low on silicon, on average, and 0.5 eV too high on germanium. Barriers for holes were 0.7 eV too high on average, and Al₂O₃'s and HfO₂'s on silicon 0.9 to 2.3 eV too high. Nine of the alloy channels weren't compared, SiGe among them. The channel's gap, which the barrier for electrons subtracts, is unchecked, as are the density, the permittivity and the bonds.", "properties": {}}, "caveats": ["The potential feels no long-range field, and it sets where the ions near the interface end up, and so the interface's dipole. Melting eight pairs again in r²SCAN moved their mean barriers by up to 0.7 eV, and the standard errors leave that out.", "A stack has a gap if r²SCAN gives it over 0.3 eV at its one k-point. The others are averaged in, and the mean is unsound if they are the majority.", "By our own rule, a cell is partly crystallised if its cations' strongest Bragg peak is over half a perfect crystal's. Glassy ones have 0.15 to 0.4 of it, and some lie between.", "The hybrid's gaps of these glasses can miss those of real films by about 2 eV either way. Silica's is 9.9 eV against a measured 8.9 (Afanas'ev and Stesmans, 2000)."], "this_stack": {"electron_barrier_ev": 2.675, "hole_barrier_ev": 2.044, "r2scan_gap_at_one_k_point_ev": 1.268}, "mean_of_all_stacks": {"electron_barrier_ev": 2.58, "hole_barrier_ev": 2.14, "percent_with_a_gap": 90.0}, "partly_crystallised": true, "strongest_bragg_peak_of_the_cations": 0.526, "mean_atom_of_the_channel_faces": {"bonds_to_insulator_anions": 2.312, "bonds_to_insulator_cations": 0.0, "bonds_along_the_face": 0.0, "share_with_under_four_bonds": 0.125}, "largest_force_left_ev_angstrom": 0.105, "quench_ps": 13.8, "structure_from_learned_potential": {"lattice_angstrom": [[12.012, 0.0, 0.0], [0.0, 12.012, 0.0], [0.0, 0.0, 33.185]], "sites_fractional": [["In", 0.0311, 0.0052, 0.4595], ["In", 0.2399, 0.2875, 0.456], ["In", 0.028, 0.5107, 0.4614], ["In", 0.2579, 0.7504, 0.4449], ["In", 0.4813, 0.9697, 0.4535], ["In", 0.7605, 0.2709, 0.449], ["In", 0.5099, 0.5102, 0.4722], ["In", 0.7403, 0.7483, 0.451], ["P", 0.1209, 0.3878, 0.4046], ["As", 0.3777, 0.1364, 0.4155], ["P", 0.1247, 0.879, 0.4069], ["As", 0.3904, 0.6129, 0.4087], ["P", 0.62, 0.3885, 0.4115], ["As", 0.8843, 0.1232, 0.4098], ["P", 0.6245, 0.8785, 0.4071], ["As", 0.8812, 0.6227, 0.4103], ["In", 0.0044, 0.2506, 0.3617], ["In", 0.2514, 0.0084, 0.3639], ["In", 0.0018, 0.7489, 0.3624], ["In", 0.2515, 0.5063, 0.3613], ["In", 0.5089, 0.2537, 0.3647], ["In", 0.75, 0.0064, 0.3622], ["In", 0.5034, 0.747, 0.3618], ["In", 0.7468, 0.5036, 0.3634], ["P", 0.125, 0.125, 0.3167], ["As", 0.375, 0.375, 0.3167], ["P", 0.125, 0.625, 0.3167], ["As", 0.375, 0.875, 0.3167], ["P", 0.625, 0.125, 0.3167], ["As", 0.875, 0.375, 0.3167], ["P", 0.625, 0.625, 0.3167], ["As", 0.875, 0.875, 0.3167], ["In", 0.004, 0.0, 0.2715], ["In", 0.246, 0.25, 0.2715], ["In", 0.004, 0.5, 0.2715], ["In", 0.246, 0.75, 0.2715], ["In", 0.504, 0.0, 0.2715], ["In", 0.746, 0.25, 0.2715], ["In", 0.504, 0.5, 0.2715], ["In", 0.746, 0.75, 0.2715], ["P", 0.125, 0.375, 0.2262], ["As", 0.375, 0.125, 0.2262], ["P", 0.125, 0.875, 0.2262], ["As", 0.375, 0.625, 0.2262], ["P", 0.625, 0.375, 0.2262], ["As", 0.875, 0.125, 0.2262], ["P", 0.625, 0.875, 0.2262], ["As", 0.875, 0.625, 0.2262], ["In", 0.004, 0.25, 0.181], ["In", 0.246, 0.0, 0.181], ["In", 0.004, 0.75, 0.181], ["In", 0.246, 0.5, 0.181], ["In", 0.504, 0.25, 0.181], ["In", 0.746, 0.0, 0.181], ["In", 0.504, 0.75, 0.181], ["In", 0.746, 0.5, 0.181], ["P", 0.125, 0.125, 0.1357], ["As", 0.375, 0.375, 0.1357], ["P", 0.125, 0.625, 0.1357], ["As", 0.375, 0.875, 0.1357], ["P", 0.625, 0.125, 0.1357], ["As", 0.875, 0.375, 0.1357], ["P", 0.625, 0.625, 0.1357], ["As", 0.875, 0.875, 0.1357], ["In", 0.0008, 0.006, 0.0901], ["In", 0.2428, 0.2493, 0.0905], ["In", 0.0136, 0.4899, 0.0902], ["In", 0.2512, 0.7439, 0.0908], ["In", 0.5053, 0.9981, 0.0903], ["In", 0.7435, 0.253, 0.0912], ["In", 0.5058, 0.5041, 0.0894], ["In", 0.74, 0.7499, 0.0895], ["P", 0.1237, 0.3621, 0.042], ["As", 0.3781, 0.124, 0.0433], ["P", 0.1402, 0.8863, 0.0498], ["As", 0.3658, 0.6111, 0.0391], ["P", 0.6456, 0.3922, 0.0444], ["As", 0.8665, 0.1302, 0.0444], ["P", 0.6097, 0.8693, 0.0404], ["As", 0.8681, 0.6095, 0.0504], ["In", 0.9827, 0.2484, 0.9915], ["In", 0.2278, 0.0238, 0.9986], ["In", 0.0027, 0.7531, 0.02], ["In", 0.2713, 0.4446, 0.9934], ["In", 0.4957, 0.2829, 0.0131], ["In", 0.7616, 0.9803, 0.0026], ["In", 0.4568, 0.7721, 0.9968], ["In", 0.7806, 0.5081, 0.9873], ["O", 0.7918, 0.9847, 0.7021], ["Y", 0.5675, 0.2445, 0.6425], ["Y", 0.9834, 0.7602, 0.6422], ["O", 0.1417, 0.1487, 0.8737], ["Y", 0.121, 0.0593, 0.6592], ["Y", 0.3031, 0.2906, 0.6805], ["Y", 0.0166, 0.8432, 0.8519], ["O", 0.3936, 0.1556, 0.7866], ["O", 0.3693, 0.3925, 0.7334], ["O", 0.1257, 0.3862, 0.5004], ["Y", 0.0544, 0.298, 0.7471], ["O", 0.151, 0.6538, 0.5661], ["O", 0.9369, 0.7302, 0.7091], ["O", 0.3703, 0.1494, 0.5416], ["Y", 0.259, 0.486, 0.8816], ["Y", 0.1814, 0.7668, 0.93], ["O", 0.85, 0.3492, 0.4974], ["O", 0.9014, 0.2103, 0.5665], ["O", 0.1837, 0.4573, 0.9419], ["O", 0.9333, 0.0091, 0.8692], ["Y", 0.03, 0.7318, 0.526], ["O", 0.8814, 0.8567, 0.9982], ["Y", 0.1354, 0.5235, 0.6197], ["O", 0.7562, 0.216, 0.6574], ["Y", 0.779, 0.0478, 0.7619], ["Y", 0.7565, 0.7997, 0.574], ["Y", 0.8586, 0.8164, 0.9338], ["Y", 0.7508, 0.5861, 0.8852], ["O", 0.6429, 0.63, 0.4811], ["O", 0.1504, 0.642, 0.4788], ["O", 0.7369, 0.6218, 0.5698], ["O", 0.0848, 0.6726, 0.9739], ["O", 0.6503, 0.6937, 0.7477], ["O", 0.745, 0.9609, 0.9411], ["Y", 0.5018, 0.0212, 0.8135], ["O", 0.1088, 0.4806, 0.7403], ["Y", 0.2433, 0.0234, 0.52], ["O", 0.7872, 0.8312, 0.504], ["O", 0.787, 0.394, 0.601], ["O", 0.3649, 0.8826, 0.6468], ["O", 0.7809, 0.7647, 0.6427], ["O", 0.6669, 0.9873, 0.846], ["Y", 0.0616, 0.0588, 0.9208], ["O", 0.1167, 0.6238, 0.8881], ["Y", 0.2878, 0.2217, 0.841], ["O", 0.1274, 0.1314, 0.5573], ["O", 0.6667, 0.2254, 0.914], ["O", 0.2276, 0.9635, 0.9402], ["Y", 0.2834, 0.5524, 0.7292], ["O", 0.7686, 0.5077, 0.6993], ["O", 0.3992, 0.0836, 0.8666], ["Y", 0.9488, 0.5361, 0.7123], ["O", 0.0939, 0.9098, 0.5159], ["O", 0.9237, 0.0656, 0.5047], ["Y", 0.0172, 0.5413, 0.9346], ["O", 0.9604, 0.5722, 0.6431], ["O", 0.3636, 0.9346, 0.7352], ["Y", 0.4985, 0.0228, 0.5745], ["Y", 0.5487, 0.3551, 0.9092], ["Y", 0.4935, 0.7894, 0.7505], ["O", 0.3713, 0.3763, 0.4882], ["O", 0.363, 0.6137, 0.8579], ["O", 0.4523, 0.1826, 0.6952], ["O", 0.6869, 0.4628, 0.9372], ["O", 0.4091, 0.6138, 0.5091], ["Y", 0.7704, 0.3164, 0.7118], ["Y", 0.2835, 0.7318, 0.8172], ["O", 0.6592, 0.4296, 0.8595], ["O", 0.9041, 0.4832, 0.8773], ["Y", 0.5913, 0.5359, 0.7177], ["O", 0.4025, 0.3668, 0.8664], ["O", 0.5778, 0.0578, 0.6352], ["Y", 0.8256, 0.3259, 0.91], ["O", 0.5726, 0.8397, 0.5826], ["Y", 0.2544, 0.5254, 0.5202], ["Y", 0.7162, 0.8196, 0.82], ["Y", 0.7644, 0.0775, 0.8901], ["O", 0.1624, 0.7054, 0.6518], ["Y", 0.931, 0.2843, 0.6273], ["Y", 0.0198, 0.5246, 0.8239], ["Y", 0.2197, 0.0549, 0.7579], ["O", 0.6336, 0.6661, 0.8429], ["O", 0.8398, 0.2306, 0.8518], ["O", 0.209, 0.7267, 0.7525], ["Y", 0.9834, 0.0064, 0.5707], ["O", 0.1445, 0.1405, 0.475], ["O", 0.851, 0.8742, 0.7775], ["Y", 0.0078, 0.1296, 0.8261], ["O", 0.4133, 0.8646, 0.8231], ["Y", 0.7554, 0.3465, 0.8092], ["Y", 0.0311, 0.8233, 0.7565], ["Y", 0.742, 0.2828, 0.5513], ["Y", 0.3523, 0.9278, 0.8903], ["O", 0.6718, 0.1785, 0.4931], ["Y", 0.7612, 0.5306, 0.5162], ["O", 0.9156, 0.1801, 0.9354], ["O", 0.5978, 0.3555, 0.6957], ["O", 0.3565, 0.8652, 0.4787], ["O", 0.5759, 0.5753, 0.6477], ["O", 0.1547, 0.1982, 0.7931], ["Y", 0.4581, 0.7763, 0.5336], ["O", 0.5753, 0.8561, 0.6909], ["O", 0.6107, 0.4067, 0.5177], ["Y", 0.0105, 0.2374, 0.5153], ["O", 0.9194, 0.174, 0.7668], ["O", 0.1052, 0.9151, 0.6177], ["O", 0.5971, 0.4339, 0.7762], ["O", 0.9328, 0.5863, 0.5069], ["O", 0.4079, 0.6834, 0.6977], ["Y", 0.4626, 0.0015, 0.6838], ["O", 0.394, 0.6845, 0.5936], ["O", 0.8406, 0.6348, 0.9441], ["O", 0.7825, 0.9918, 0.5738], ["Y", 0.7701, 0.0435, 0.6416], ["O", 0.0276, 0.8623, 0.92], ["O", 0.157, 0.4174, 0.8361], ["Y", 0.2442, 0.8002, 0.5994], ["O", 0.9146, 0.4012, 0.9667], ["O", 0.1295, 0.9392, 0.7116], ["O", 0.2091, 0.8367, 0.8675], ["O", 0.3811, 0.7997, 0.9442], ["O", 0.6837, 0.2149, 0.7649], ["O", 0.8385, 0.7643, 0.8688], ["O", 0.4202, 0.3686, 0.9674], ["O", 0.6162, 0.9295, 0.7705], ["O", 0.4157, 0.6294, 0.7773], ["Y", 0.2512, 0.2561, 0.5851], ["O", 0.2656, 0.1477, 0.6361], ["Y", 0.4087, 0.5079, 0.6202], ["Y", 0.5124, 0.5419, 0.8244], ["O", 0.3458, 0.9101, 0.5592], ["Y", 0.5027, 0.2534, 0.5123], ["O", 0.5556, 0.9688, 0.5121], ["O", 0.0407, 0.7046, 0.8084], ["O", 0.1674, 0.1848, 0.7109], ["O", 0.9451, 0.3472, 0.6937], ["O", 0.1096, 0.1343, 0.9801], ["Y", 0.7547, 0.8057, 0.7109], ["Y", 0.7459, 0.0103, 0.5085], ["O", 0.2725, 0.4847, 0.6637], ["O", 0.2753, 0.4514, 0.5779], ["O", 0.1005, 0.3408, 0.6153], ["O", 0.4135, 0.3264, 0.6251], ["Y", 0.7624, 0.5551, 0.6304], ["O", 0.941, 0.8078, 0.5777], ["O", 0.8972, 0.4345, 0.7793], ["Y", 0.2597, 0.8088, 0.6969], ["Y", 0.5032, 0.2797, 0.7504], ["Y", 0.5135, 0.7546, 0.6406], ["O", 0.9543, 0.0918, 0.6345], ["O", 0.5846, 0.2026, 0.5711], ["O", 0.0869, 0.963, 0.7992]]}, "structure_after_r2scan": {"lattice_angstrom": [[12.012, 0.0, 0.0], [0.0, 12.012, 0.0], [0.0, 0.0, 33.185]], "sites_fractional": [["In", 0.0314, 0.0007, 0.4587], ["In", 0.2408, 0.2845, 0.4558], ["In", 0.0275, 0.5065, 0.4613], ["In", 0.2555, 0.7471, 0.4444], ["In", 0.4802, 0.9616, 0.4528], ["In", 0.7586, 0.2674, 0.4487], ["In", 0.5158, 0.5047, 0.4743], ["In", 0.7425, 0.7336, 0.4536], ["P", 0.1215, 0.3851, 0.4042], ["As", 0.3791, 0.1318, 0.4153], ["P", 0.1247, 0.8766, 0.4058], ["As", 0.3913, 0.6103, 0.4094], ["P", 0.6197, 0.3872, 0.4113], ["As", 0.8824, 0.1203, 0.4093], ["P", 0.6274, 0.8697, 0.4082], ["As", 0.8836, 0.6194, 0.4099], ["In", 0.0032, 0.249, 0.3621], ["In", 0.2515, 0.0079, 0.3643], ["In", 0.0009, 0.7478, 0.3623], ["In", 0.2517, 0.5064, 0.3619], ["In", 0.5083, 0.2521, 0.3651], ["In", 0.7476, 0.0029, 0.3629], ["In", 0.502, 0.7451, 0.3624], ["In", 0.7466, 0.5025, 0.3638], ["P", 0.125, 0.125, 0.3167], ["As", 0.375, 0.375, 0.3167], ["P", 0.125, 0.625, 0.3167], ["As", 0.375, 0.875, 0.3167], ["P", 0.625, 0.125, 0.3167], ["As", 0.875, 0.375, 0.3167], ["P", 0.625, 0.625, 0.3167], ["As", 0.875, 0.875, 0.3167], ["In", 0.004, 0.0, 0.2715], ["In", 0.246, 0.25, 0.2715], ["In", 0.004, 0.5, 0.2715], ["In", 0.246, 0.75, 0.2715], ["In", 0.504, 0.0, 0.2715], ["In", 0.746, 0.25, 0.2715], ["In", 0.504, 0.5, 0.2715], ["In", 0.746, 0.75, 0.2715], ["P", 0.125, 0.375, 0.2262], ["As", 0.375, 0.125, 0.2262], ["P", 0.125, 0.875, 0.2262], ["As", 0.375, 0.625, 0.2262], ["P", 0.625, 0.375, 0.2262], ["As", 0.875, 0.125, 0.2262], ["P", 0.625, 0.875, 0.2262], ["As", 0.875, 0.625, 0.2262], ["In", 0.004, 0.25, 0.181], ["In", 0.246, 0.0, 0.181], ["In", 0.004, 0.75, 0.181], ["In", 0.246, 0.5, 0.181], ["In", 0.504, 0.25, 0.181], ["In", 0.746, 0.0, 0.181], ["In", 0.504, 0.75, 0.181], ["In", 0.746, 0.5, 0.181], ["P", 0.125, 0.125, 0.1357], ["As", 0.375, 0.375, 0.1357], ["P", 0.125, 0.625, 0.1357], ["As", 0.375, 0.875, 0.1357], ["P", 0.625, 0.125, 0.1357], ["As", 0.875, 0.375, 0.1357], ["P", 0.625, 0.625, 0.1357], ["As", 0.875, 0.875, 0.1357], ["In", 0.9997, 0.0069, 0.0898], ["In", 0.2429, 0.2491, 0.0898], ["In", 0.0125, 0.4911, 0.0898], ["In", 0.2519, 0.7432, 0.0904], ["In", 0.5053, 0.998, 0.0898], ["In", 0.7438, 0.2527, 0.0906], ["In", 0.5049, 0.5045, 0.0891], ["In", 0.7397, 0.7502, 0.0892], ["P", 0.1205, 0.3603, 0.0414], ["As", 0.3773, 0.1234, 0.0422], ["P", 0.1395, 0.8861, 0.0497], ["As", 0.3633, 0.6084, 0.0381], ["P", 0.645, 0.3938, 0.0437], ["As", 0.865, 0.1291, 0.0431], ["P", 0.6087, 0.8678, 0.0393], ["As", 0.8666, 0.61, 0.0495], ["In", 0.9801, 0.2477, 0.9899], ["In", 0.2248, 0.0232, 0.9978], ["In", 0.0006, 0.7549, 0.0193], ["In", 0.2684, 0.4411, 0.9924], ["In", 0.494, 0.2844, 0.0124], ["In", 0.7598, 0.9791, 0.0005], ["In", 0.4549, 0.7684, 0.9954], ["In", 0.7756, 0.5088, 0.9863], ["O", 0.7667, 0.0156, 0.7069], ["Y", 0.5595, 0.2366, 0.6411], ["Y", 0.9797, 0.7666, 0.6418], ["O", 0.1447, 0.1443, 0.8727], ["Y", 0.1189, 0.0564, 0.6584], ["Y", 0.2965, 0.2888, 0.6791], ["Y", 0.0168, 0.8472, 0.8502], ["O", 0.3905, 0.1496, 0.7849], ["O", 0.3659, 0.3886, 0.7318], ["O", 0.1273, 0.3827, 0.4999], ["Y", 0.0528, 0.2987, 0.746], ["O", 0.1479, 0.6525, 0.5654], ["O", 0.9285, 0.7301, 0.708], ["O", 0.3686, 0.1451, 0.54], ["Y", 0.2546, 0.4823, 0.8805], ["Y", 0.179, 0.7665, 0.9286], ["O", 0.8504, 0.3366, 0.4971], ["O", 0.91, 0.2024, 0.5657], ["O", 0.1794, 0.4553, 0.9412], ["O", 0.9329, 0.0123, 0.8675], ["Y", 0.0244, 0.7295, 0.5254], ["O", 0.8841, 0.8609, 0.9956], ["Y", 0.1319, 0.5248, 0.6197], ["O", 0.7526, 0.2211, 0.6476], ["Y", 0.7734, 0.0541, 0.7699], ["Y", 0.7564, 0.8079, 0.575], ["Y", 0.8574, 0.8159, 0.9322], ["Y", 0.7458, 0.5865, 0.8845], ["O", 0.6528, 0.6148, 0.4849], ["O", 0.1479, 0.6393, 0.478], ["O", 0.7432, 0.6295, 0.575], ["O", 0.079, 0.6749, 0.972], ["O", 0.653, 0.6877, 0.7408], ["O", 0.7425, 0.9603, 0.9384], ["Y", 0.4984, 0.016, 0.8109], ["O", 0.1066, 0.4762, 0.7337], ["Y", 0.2428, 0.019, 0.5193], ["O", 0.7921, 0.8248, 0.5041], ["O", 0.7953, 0.4007, 0.5876], ["O", 0.3601, 0.8789, 0.6468], ["O", 0.7954, 0.8371, 0.6436], ["O", 0.6812, 0.002, 0.8368], ["Y", 0.0605, 0.0575, 0.9199], ["O", 0.112, 0.6192, 0.8867], ["Y", 0.2903, 0.2169, 0.8399], ["O", 0.1277, 0.1278, 0.5556], ["O", 0.6654, 0.2256, 0.9127], ["O", 0.2247, 0.9615, 0.9395], ["Y", 0.2807, 0.5484, 0.7278], ["O", 0.7683, 0.4872, 0.6965], ["O", 0.4027, 0.0807, 0.8648], ["Y", 0.9412, 0.5342, 0.7124], ["O", 0.0927, 0.9056, 0.514], ["O", 0.9221, 0.0621, 0.5029], ["Y", 0.0133, 0.541, 0.9343], ["O", 0.951, 0.5745, 0.6421], ["O", 0.3622, 0.9286, 0.7356], ["Y", 0.5003, 0.0177, 0.5732], ["Y", 0.5458, 0.3538, 0.9079], ["Y", 0.4941, 0.7794, 0.7477], ["O", 0.3714, 0.3734, 0.4879], ["O", 0.3591, 0.6091, 0.8567], ["O", 0.4447, 0.1783, 0.694], ["O", 0.6824, 0.4632, 0.9357], ["O", 0.4105, 0.6101, 0.5086], ["Y", 0.7699, 0.2937, 0.7082], ["Y", 0.2847, 0.7301, 0.8164], ["O", 0.6566, 0.429, 0.8582], ["O", 0.8994, 0.485, 0.8775], ["Y", 0.5967, 0.5266, 0.7155], ["O", 0.399, 0.3634, 0.865], ["O", 0.5733, 0.0521, 0.6345], ["Y", 0.8218, 0.3275, 0.9087], ["O", 0.57, 0.8355, 0.5829], ["Y", 0.2533, 0.5243, 0.5198], ["Y", 0.716, 0.8177, 0.8187], ["Y", 0.7654, 0.0805, 0.8882], ["O", 0.1584, 0.705, 0.6511], ["Y", 0.9346, 0.278, 0.6252], ["Y", 0.0153, 0.5304, 0.8258], ["Y", 0.2161, 0.0528, 0.757], ["O", 0.6314, 0.6646, 0.8405], ["O", 0.8385, 0.2335, 0.8505], ["O", 0.2054, 0.7221, 0.7523], ["Y", 0.9812, 0.0076, 0.5694], ["O", 0.1447, 0.1366, 0.4733], ["O", 0.8462, 0.8735, 0.7747], ["Y", 0.0085, 0.135, 0.8259], ["O", 0.4123, 0.8629, 0.826], ["Y", 0.7542, 0.3499, 0.8071], ["Y", 0.0273, 0.8201, 0.7551], ["Y", 0.7436, 0.2578, 0.5507], ["Y", 0.3506, 0.927, 0.8893], ["O", 0.668, 0.1708, 0.4914], ["Y", 0.7671, 0.5153, 0.5252], ["O", 0.9143, 0.1803, 0.9333], ["O", 0.5972, 0.3433, 0.6947], ["O", 0.3532, 0.8618, 0.4781], ["O", 0.5778, 0.5702, 0.646], ["O", 0.1544, 0.1976, 0.792], ["Y", 0.456, 0.7728, 0.534], ["O", 0.5715, 0.8533, 0.6892], ["O", 0.6113, 0.397, 0.5186], ["Y", 0.0119, 0.2336, 0.5133], ["O", 0.9137, 0.1816, 0.7677], ["O", 0.1021, 0.9146, 0.6165], ["O", 0.5928, 0.4325, 0.775], ["O", 0.9307, 0.5785, 0.5071], ["O", 0.4033, 0.6782, 0.6956], ["Y", 0.4594, 0.9971, 0.6836], ["O", 0.39, 0.6815, 0.5929], ["O", 0.8343, 0.6357, 0.9433], ["O", 0.7736, 0.0004, 0.5691], ["Y", 0.7668, 0.0342, 0.6418], ["O", 0.0259, 0.8627, 0.9179], ["O", 0.1525, 0.4204, 0.8341], ["Y", 0.2404, 0.7989, 0.5989], ["O", 0.9101, 0.4015, 0.9659], ["O", 0.1266, 0.9355, 0.7104], ["O", 0.2065, 0.8342, 0.8661], ["O", 0.3789, 0.7962, 0.9425], ["O", 0.6777, 0.2152, 0.7658], ["O", 0.8357, 0.765, 0.8674], ["O", 0.4183, 0.3672, 0.9659], ["O", 0.6113, 0.9128, 0.7699], ["O", 0.4137, 0.628, 0.7766], ["Y", 0.2499, 0.2552, 0.5834], ["O", 0.2596, 0.1475, 0.6345], ["Y", 0.4056, 0.5048, 0.6196], ["Y", 0.509, 0.5384, 0.8233], ["O", 0.3447, 0.907, 0.5588], ["Y", 0.5012, 0.2498, 0.512], ["O", 0.5554, 0.9574, 0.5107], ["O", 0.0331, 0.7069, 0.8074], ["O", 0.1634, 0.1814, 0.7101], ["O", 0.9418, 0.3376, 0.692], ["O", 0.1086, 0.135, 0.9786], ["Y", 0.7506, 0.8263, 0.7126], ["Y", 0.745, 0.0011, 0.5039], ["O", 0.2702, 0.483, 0.6624], ["O", 0.2723, 0.4512, 0.5775], ["O", 0.1009, 0.3401, 0.6148], ["O", 0.4087, 0.3237, 0.6237], ["Y", 0.7635, 0.5338, 0.6288], ["O", 0.9399, 0.8085, 0.5765], ["O", 0.8986, 0.4421, 0.7792], ["Y", 0.2562, 0.8049, 0.6969], ["Y", 0.4995, 0.2764, 0.7489], ["Y", 0.507, 0.7496, 0.6403], ["O", 0.9515, 0.089, 0.6344], ["O", 0.5788, 0.197, 0.5705], ["O", 0.0821, 0.9635, 0.7973]]}, "definitions": "The barrier for holes is the channel's valence edge less the insulator's, and that for electrons is the insulator's conduction edge less the channel's. By our own rule, the glass's valence edge passes over one filled level for every 20 anions, which in oxides usually puts it 0.2 to 0.7 eV under the highest, and with nitrogen can put it further. Its conduction edge passes over up to as many empty levels that are spread over fewer than ten atoms.", "run_times": ["r²SCAN and HSE06 on the channel's crystal in our DFT code (8 atoms): 118 s on 16 vCPUs (AMD EPYC).", "melt, quench and vibrations of the glass with PET-MAD, 6 runs (100 atoms): 794 to 1,457 s each on 4 vCPUs (AMD EPYC, Intel Xeon).", "r²SCAN relaxation of the glass in our DFT code, 6 runs (100 atoms): 71 to 793 s each on 16 vCPUs (AMD EPYC, Intel Xeon).", "levels of the glass in our DFT code, once with HSE06 and twice with dielectric-dependent PBE0, 6 runs (100 atoms): 268 to 374 s each on 16 vCPUs (AMD EPYC, Intel Xeon).", "melt and quench of the insulator on the channel with PET-MAD, 10 runs (240 atoms): 604 to 1,366 s each on 16 vCPUs (AMD EPYC, Intel Xeon).", "r²SCAN relaxation of the stack in our DFT code, 10 runs (240 atoms): 256 to 524 s each on 16 vCPUs (AMD EPYC, Intel Xeon)."]}